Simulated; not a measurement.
{"what": "The least recoil energy that knocks Ge off a surface, as in sputtering and in the ion step of plasma atomic layer etching", "surface": "bare rutile GeO₂(110)", "kick": "It's given to the Ge atom, along the outward normal.", "series": "Other records change the material, its ending, the modifier, its coverage, the kicked atoms or the angle.", "method": "Born–Oppenheimer molecular dynamics in plane-wave PAW DFT, with r²SCAN in VASP, a cutoff of 400 eV and no dipole correction. It has Γ alone, Gaussian smearing of 0.08 eV, whose free energy it follows, and the PAW files Ge and O.", "search": "The kicked atoms are given one common velocity, and the rest start still, at 0 K. Velocity Verlet moves them on VASP's forces, with no thermostat and a time step that keeps each move under about 0.1 Å. As bonds stretch, the electrons are solved again from spin-polarised starts, and a lower state is taken. A trial near the threshold then goes back to about where that state became the lower. The energy that it still gains is added to the outward motion of the kicked atoms and their ligands. A trial ends once the leading atom has turned back, or has come clear, with whatever it carries, by 2.5 Å more than the covalent radii's sum and at least 4 Å, or by 0.8 Å less once it's over the whole slab and pulled by under 0.2 eV/Å. One that does neither in 1.6 ps or 700 steps, or that nears the slab's next image, counts as not leaving. One that is clear counts as leaving if it has energy to spare. That is its kinetic energy along the normal, less the binding that remains and the numerical drift of the total energy, of which a hot molecule, or one with atoms that weren't kicked, is charged only its rise's share. The binding comes from the slab and the fragment calculated apart, each neutral and as it stands. Kicks are tried until one that takes it off and one that doesn't lie within 6%. That assumes that a stronger kick never does less, which can fail where the atom runs into others or can take them with it. Where that seemed likely, a weaker kick was tried too.", "limits": "This is one site and one direction, and counts only the first flight. What leaves is taken to be neutral, and the electrons stay in their lowest state that was found. Their total spin is free to change, which a real flight may be too quick for, and would then cost more. There are no vibrations, which would spread the threshold, and no spin–orbit coupling, which would lower it for a heavy open-shell atom. It isn't the ion energy at which sputtering begins, since an ion passes on only part of its energy, and that has to be turned outwards.", "check_against_measurements": "Three thresholds in r²SCAN were checked against electron-beam damage. A threshold's largest part is the energy to free an atom, which was checked by 24 elements' cohesive energies, without zero-point or spin–orbit terms. In r²SCAN those are a mean of 0.36 eV (6%) off, and the differences between elements 0.51 eV (25%), of which 94% have the right sign. The three thresholds meet the marks that were set beforehand, and those differences miss theirs, of 20%. Neither check has a surface of this sort, so it's unchecked.", "slab": "Ge₄₈O₉₆, over 107 Å². The slab was cut from the bulk crystal, with 4 trilayers, of which the lowest 2 are held. Its back is bare and relaxed. Binding on this face changes with the number of layers. On the bare slab, split water is bound about 0.1 eV (7%) more weakly than with five or six. Its lattice is r²SCAN+rVV10's, from our DFT code. Its free atoms were relaxed in r²SCAN in VASP, to a largest force of 0.02 eV/Å.", "threshold_in_r²SCAN": {"eV": 15.4, "between_eV": [14.86, 15.68], "found": "where the spare energy vanishes, by interpolation", "the_Ge_leaves_just_above_it_as": "Ge", "ratio_to_the_frozen_removal_energy": 1.02}, "the_kicked_atoms": {"about": "In r²SCAN, before the kick. Bonds are judged by distance, up to 1.25 times the covalent radii's sum, but none is counted between a compound's cations, and only one for an H on a non-metal. Bader's charges scatter by about 0.1 e between like atoms.", "kicked_mass_Da": 72.6, "depth_of_the_Ge_under_the_highest_atom_Å": 1.48, "bonds_to_the_rest_Å": {"Ge–O": [1.81, 1.87, 1.87, 1.87, 1.87]}, "Bader_charges_e": {"the_kicked_Ge": 2.34, "mean_of_the_atoms_that_hold_it": {"O": -1.18}}, "the_slab's_gap_on_these_k_points_eV": 2.21}, "frozen_removal_energy": {"about": "The energy to take the kicked atoms far away with every atom frozen, theirs and the slab's, as single points on the r²SCAN structure. The slab and the free atoms are each neutral, and each the lowest that a few starting spins led to. The other methods start from r²SCAN's electronic states, and only rVV10 has long-range dispersion. Nothing relaxes, so it's more than a desorption energy.", "eV": {"r²SCAN": 15.12, "r²SCAN+rVV10": 15.36, "PBEsol": 14.64, "RPBE": 12.63, "HSE06": 15.85}, "the_methods": "agree that it costs energy", "spread_eV": 3.22, "spread_%_of_r²SCAN's": 21.3, "moments_in_r²SCAN_μB": {"free Ge": 2, "the slab that is left": 3.99}}, "trials_in_r²SCAN": [{"kick_eV": 14.86, "outcome": "Ge comes clear, but would fall back", "after_fs": 141, "steps_calculated": 63, "highest_rise_Å": 4.63, "kinetic_energy_along_the_normal_eV": 0.9, "binding_that_remains_eV": 1.33, "spare_eV": -0.58, "gained_by_changes_of_spin_state_eV": 0.01, "drift_of_the_total_energy_%_of_the_kick": 1.0}, {"kick_eV": 15.68, "outcome": "Ge leaves", "after_fs": 125, "steps_calculated": 59, "highest_rise_Å": 4.7, "kinetic_energy_along_the_normal_eV": 1.74, "binding_that_remains_eV": 1.3, "spare_eV": 0.26, "gained_by_changes_of_spin_state_eV": 0.01, "drift_of_the_total_energy_%_of_the_kick": 1.1}, {"kick_eV": 21.47, "outcome": "Ge leaves", "after_fs": 84, "steps_calculated": 56, "highest_rise_Å": 4.75, "kinetic_energy_along_the_normal_eV": 7.58, "binding_that_remains_eV": 1.17, "spare_eV": 6.25, "gained_by_changes_of_spin_state_eV": 0.03, "drift_of_the_total_energy_%_of_the_kick": 0.7}], "the_slowest_flight_that_left": {"about": "In r²SCAN, after the kick of 15.68 eV. The rise, the kinetic energy and the pull are along the normal, for the centre of mass of the kicked atoms with any ligands that hung on them, less any that have broken away. Their moment is that within the PAW spheres, which hold only part of it.", "columns": ["fs", "rise_Å", "kinetic_energy_eV", "the_cell's_potential_energy_eV", "pull_back_eV_per_Å", "moment_μB"], "rows": [[8.43, 0.53, 13.89, 1.76, 4.82, 0.0], [17.68, 1.07, 11.73, 3.64, 2.45, 0.35], [25.95, 1.51, 10.33, 4.73, 1.48, 0.01], [36.53, 2.05, 8.8, 5.9, 4.12, 0.01], [48.42, 2.58, 6.35, 7.96, 4.74, 0.02], [60.22, 3.03, 4.35, 10.1, 3.95, 0.13], [77.42, 3.55, 2.92, 11.88, 1.86, 0.4], [95.42, 4.02, 2.25, 12.67, 1.15, 0.48], [116.42, 4.51, 1.84, 13.0, 0.59, 0.57]], "hardest_pull_eV_per_Å": 5.09, "at_a_rise_of_Å": 0.71, "as_Ge_comes_clear": {"angle_from_the_normal_deg": 0, "kinetic_energy_of_its_sideways_motion_eV": 0.0, "kinetic_energy_of_the_slab_eV": 1.16, "largest_move_of_an_atom_of_the_slab_Å": 0.67}}, "least_energy_of_a_particle_that_could_give_the_kick": {"about": "By the kinematics of one elastic head-on collision, from the r²SCAN threshold. They hold only for one direct hit from behind the atom, as by an electron that has crossed a thin foil, and aren't thresholds for a plasma's ions.", "an_ion_eV": {"He": 77.9, "Ne": 22.7, "Ar": 16.8, "Kr": 15.5, "Xe": 16.8}, "an_electron_keV": 374.0}, "tests_of_the_method": {"The frozen removal energy in r²SCAN on a shifted 2×2 mesh": {"eV": 15.2, "difference_eV": 0.07, "difference_%": 0.5}}, "structure": {"about": "In Å, with atoms counted from 0.", "cell": [[10.619, 0.0, 0.0], [3.333, 10.083, 0.0], [0.0, 0.0, 25.9]], "symbols": ["O", "O", "O", "O", "O", "O", "Ge", "Ge", "Ge", "Ge", "Ge", "Ge", "Ge", "Ge", "Ge", "Ge", "Ge", "Ge", "O", "O", "O", "O", "O", "O", "O", "O", "O", "O", "O", "O", "O", "O", "O", "O", "O", "O", "O", "O", "O", "O", "O", "O", "Ge", "Ge", "Ge", "Ge", "Ge", "Ge", "Ge", "Ge", "Ge", "Ge", "Ge", "Ge", "O", "O", "O", "O", "O", "O", "O", "O", "O", "O", "O", "O", "O", "O", "O", "O", "O", "O", "O", "O", "O", "O", "O", "O", "Ge", "Ge", "Ge", "Ge", "Ge", "Ge", "Ge", "Ge", "Ge", "Ge", "Ge", "Ge", "O", "O", "O", "O", "O", "O", "O", "O", "O", "O", "O", "O", "O", "O", "O", "O", "O", "O", "O", "O", "O", "O", "O", "O", "Ge", "Ge", "Ge", "Ge", "Ge", "Ge", "Ge", "Ge", "Ge", "Ge", "Ge", "Ge", "O", "O", "O", "O", "O", "O", "O", "O", "O", "O", "O", "O", "O", "O", "O", "O", "O", "O"], "positions": [[8.796, 2.521, 2.0], [11.122, 4.201, 2.0], [2.828, 5.882, 2.0], [5.153, 7.562, 2.0], [7.478, 9.242, 2.0], [6.471, 0.84, 2.0], [10.618, 0.0, 3.459], [2.324, 1.68, 3.459], [4.649, 3.361, 3.459], [6.975, 5.041, 3.459], [9.3, 6.722, 3.459], [11.626, 8.402, 3.459], [9.959, 3.361, 3.066], [12.284, 5.041, 3.066], [3.99, 6.722, 3.066], [6.316, 8.402, 3.066], [5.308, 0.0, 3.066], [7.634, 1.68, 3.066], [11.103, 1.776, 3.162], [2.81, 3.457, 3.162], [5.135, 5.137, 3.162], [7.46, 6.818, 3.162], [9.786, 8.498, 3.162], [8.778, 0.096, 3.162], [8.814, 4.944, 3.163], [11.14, 6.625, 3.163], [2.846, 8.305, 3.163], [5.171, 9.986, 3.163], [4.163, 1.584, 3.163], [6.489, 3.264, 3.163], [8.796, 2.52, 4.44], [11.121, 4.2, 4.44], [2.827, 5.881, 4.44], [5.153, 7.561, 4.44], [7.478, 9.242, 4.44], [6.47, 0.84, 4.44], [10.617, 0.0, 5.256], [2.323, 1.68, 5.256], [4.649, 3.361, 5.256], [6.974, 5.041, 5.256], [9.299, 6.722, 5.256], [11.625, 8.402, 5.256], [8.795, 2.52, 6.282], [11.121, 4.2, 6.282], [2.827, 5.881, 6.282], [5.152, 7.561, 6.282], [7.478, 9.242, 6.282], [6.47, 0.84, 6.282], [1.16, 0.84, 6.512], [3.486, 2.52, 6.512], [5.811, 4.201, 6.512], [8.137, 5.881, 6.512], [10.462, 7.562, 6.512], [12.788, 9.242, 6.512], [9.244, 4.349, 6.39], [11.569, 6.029, 6.39], [3.276, 7.71, 6.39], [5.601, 9.39, 6.39], [4.593, 0.988, 6.39], [6.918, 2.668, 6.39], [10.672, 2.372, 6.391], [2.378, 4.052, 6.391], [4.704, 5.733, 6.391], [7.029, 7.413, 6.391], [9.355, 9.094, 6.391], [8.347, 0.692, 6.391], [10.617, -0.001, 7.677], [2.323, 1.68, 7.677], [4.649, 3.36, 7.677], [6.974, 5.041, 7.677], [9.3, 6.721, 7.677], [11.625, 8.402, 7.677], [8.795, 2.521, 8.258], [11.121, 4.201, 8.258], [2.827, 5.882, 8.258], [5.153, 7.562, 8.258], [7.478, 9.242, 8.258], [6.47, 0.84, 8.258], [10.618, 0.0, 9.665], [2.324, 1.68, 9.665], [4.649, 3.361, 9.665], [6.975, 5.041, 9.665], [9.3, 6.722, 9.665], [11.625, 8.402, 9.665], [9.959, 3.361, 9.433], [12.284, 5.041, 9.433], [3.99, 6.722, 9.433], [6.316, 8.402, 9.433], [5.308, 0.0, 9.433], [7.633, 1.68, 9.433], [11.066, 1.828, 9.556], [2.773, 3.508, 9.556], [5.098, 5.189, 9.556], [7.424, 6.869, 9.556], [9.749, 8.549, 9.556], [8.741, 0.147, 9.556], [8.851, 4.894, 9.557], [11.176, 6.574, 9.557], [2.882, 8.255, 9.557], [5.208, 9.935, 9.557], [4.2, 1.533, 9.557], [6.525, 3.214, 9.557], [8.796, 2.52, 10.694], [11.121, 4.201, 10.694], [2.828, 5.881, 10.694], [5.153, 7.562, 10.694], [7.479, 9.242, 10.694], [6.471, 0.84, 10.694], [10.617, 0.0, 11.526], [2.323, 1.681, 11.526], [4.649, 3.361, 11.527], [6.974, 5.042, 11.526], [9.3, 6.722, 11.527], [11.625, 8.403, 11.527], [8.796, 2.521, 12.504], [11.121, 4.201, 12.504], [2.828, 5.882, 12.504], [5.153, 7.562, 12.504], [7.478, 9.243, 12.504], [6.471, 0.841, 12.504], [1.161, 0.841, 12.901], [3.486, 2.521, 12.901], [5.812, 4.202, 12.901], [8.137, 5.882, 12.901], [10.463, 7.562, 12.901], [12.788, 9.243, 12.901], [9.28, 4.3, 12.8], [11.606, 5.98, 12.8], [3.312, 7.661, 12.8], [5.637, 9.341, 12.8], [4.63, 0.939, 12.8], [6.955, 2.619, 12.8], [10.637, 2.423, 12.801], [2.343, 4.103, 12.801], [4.668, 5.784, 12.801], [6.994, 7.464, 12.801], [9.319, 9.145, 12.801], [8.311, 0.742, 12.801], [10.618, 0.0, 13.988], [2.324, 1.681, 13.988], [4.649, 3.361, 13.988], [6.975, 5.042, 13.988], [9.3, 6.722, 13.988], [11.625, 8.402, 13.989]], "held_atoms": [0, 1, 2, 3, 4, 5, 6, 7, 8, 9, 10, 11, 12, 13, 14, 15, 16, 17, 18, 19, 20, 21, 22, 23, 24, 25, 26, 27, 28, 29, 30, 31, 32, 33, 34, 35, 36, 37, 38, 39, 40, 41, 42, 43, 44, 45, 46, 47, 48, 49, 50, 51, 52, 53, 54, 55, 56, 57, 58, 59, 60, 61, 62, 63, 64, 65, 66, 67, 68, 69, 70, 71], "kicked_atoms": [114], "direction_of_the_kick": [0, 0, 1], "moves_of_over_0.2_Å_by_the_end_of_the_trial_at_15.68_eV": {"O 103": [-0.02, -0.01, 0.21], "O 107": [0.02, 0.01, 0.21], "O 108": [-0.15, 0.2, 0.11], "O 111": [0.15, -0.2, 0.11], "Ge 114": [0.0, 0.0, 4.7], "Ge 115": [0.04, 0.03, 0.31], "Ge 119": [-0.03, -0.03, 0.31], "O 126": [0.22, 0.25, 0.58], "O 131": [-0.3, -0.13, 0.58], "O 132": [0.3, 0.13, 0.58], "O 137": [-0.21, -0.25, 0.58]}}, "run_times": ["r²SCAN relaxation in VASP (144 atoms): 598 s on 32 vCPUs (AMD EPYC).", "single point in VASP (r²SCAN), 7 runs (143 to 144 atoms): 184 to 1,220 s each on 32 vCPUs (AMD EPYC, Intel Xeon).", "single points of a free atom or molecule in VASP, in several spin states (r²SCAN) (1 atoms): 32 s on 16 vCPUs (AMD EPYC).", "a leg of a r²SCAN trajectory in VASP, 10 runs (144 atoms): 1,095 to 5,929 s each on 32 vCPUs (AMD EPYC, Intel Xeon).", "single points in VASP (r²SCAN, r²SCAN+rVV10, PBEsol, RPBE), 2 runs (143 to 144 atoms): 222 to 1,118 s each on 32 vCPUs (AMD EPYC).", "single points of a free atom or molecule in VASP, in several spin states (r²SCAN, r²SCAN+rVV10, PBEsol, RPBE) (1 atoms): 58 s on 16 vCPUs (Intel Xeon).", "r²SCAN single point in VASP, with Bader's charges by critic2 (144 atoms): 144 s on 32 vCPUs (Intel Xeon).", "single points in VASP (r²SCAN, HSE06), 2 runs (143 to 144 atoms): 817 to 17,931 s each on 32 vCPUs (AMD EPYC, Intel Xeon).", "single points of a free atom or molecule in VASP, in several spin states (r²SCAN, HSE06) (1 atoms): 72 s on 16 vCPUs (AMD EPYC)."]}